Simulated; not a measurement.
{"formula": "CeTcSi", "space_group": "Pnma", "property": "optical response and colour of a metal", "method": {"name": "r²SCAN", "program": "dft", "known_error": "In our tests on 21 metals, its reflectance near 633 nm missed the measured one by 4 percentage points in the median, but by 19 to 28 in copper, TiN and AuAl₂, and in an earlier test by 38 in VN."}, "notes": ["The spectrum is that of independent particles, without local fields or spin–orbit coupling. The free electrons' damping isn't calculated, but taken as 0.1 eV. The transitions between bands are smeared by 0.1 eV, and their lifetimes, which would smooth peaks and dips, are left out.", "A reflectance is a flat surface's at normal incidence, and the colour is that of its mirror reflection in daylight. They and ε are means over polarisations. The film is free-standing and has that mean ε, and the sunlight is AM1.5G. The sphere is far smaller than the wavelength, and a value for a range is a mean over photon energy.", "Correlation, which makes the electrons of a narrow f band heavier, is left out, so the real plasma energies are probably lower. r²SCAN misplaces the f levels of Ce, so the transitions from or to them are unreliable.", "The lowest plasmon is taken as the first energy at which ε₁ rises through zero with an ε₂ under 2, or under 5 if that zero is sharp. The strongest peak of energy loss can lie far higher. Over 8 eV ε₁ often grazes zero, so the plasmon can be many eV wide, and another zero could have counted. Its energy hasn't been tested against measurement.", "The remaining notes are on the crystal's structure and ground state.", "r²SCAN leaves the 4f electron of trivalent Ce at the Fermi level, which can make an insulator a metal. A partly filled 4f shell has several states in r²SCAN, and a calculation can end in one that is up to 0.1 eV per atom above the lowest."], "structure": {"cell": {"a": 7.362, "b": 4.498, "c": 6.645}, "sites": [["Ce", "4c", 0.0295, 0.25, 0.1701], ["Tc", "4c", 0.3566, 0.25, 0.9402], ["Si", "4c", 0.1878, 0.25, 0.6136]], "relaxed_in": "r²SCAN", "starting_structure": "a guess, made by putting other elements into another crystal's structure, and relaxing or resizing it with learned potentials"}, "values": {"unscreened_plasma_energy_of_free_electrons_eV": 2.34, "least_unscreened_plasma_energy_over_polarisations_eV": 1.64, "polarisation_of_plasmon_and_onset": "along c", "lowest_plasmon_eV": 16.16, "interband_onset_eV": null, "reflectance_percent": {"450 nm": 52, "550 nm": 55, "633 nm": 56, "650 nm": 57}, "permittivity_at_633_nm": {"ε1": 2.4, "ε2": 24}, "interband_ε2": {"0.5 eV": 46, "0.75 eV": 39, "1 eV": 40, "1.25 eV": 40, "1.5 eV": 39, "2 eV": 24, "3 eV": 17, "5 eV": 11}, "colour_CIELAB": {"L*": 79, "a*": 0, "b*": 2, "C*": 2}, "sunlight_absorbed_by_an_opaque_piece_percent": 42, "daylight_through_a_10_nm_film_percent": 19, "width_of_hyperbolic_range_eV": 0.0, "absorption_of_a_small_sphere_in_water_um2_per_um3": {"400 to 700 nm": 12, "700 to 1350 nm": 3.4}, "mean_interband_ε2_from_800_to_2500_nm": 40}, "ground_state": {"method": "r²SCAN", "program": "dft", "energy_above_hull_meV_per_atom": 0, "magnetic_order": "none"}, "notes_on_the_results": {"notes": ["The free electrons' plasma energy is 2.34 eV (2.4 along a, 1.6 along b and 2.8 along c). The plasmon is given for light polarised along c, where the crystal conducts best. That polarisation's ε₁ first rises through zero at 0.68 eV, but with an ε₂ of 55 that is too damped to count as a plasmon. The lowest zero that is sharp, or has little loss, is the plasmon at 16.16 eV.", "For light polarised along c, the ε₂ of the transitions between bands is already over 1 at 0.3 eV, the lowest energy that is looked at, so no onset is given. A clear window, in which it stays under 1 just above the plasmon, is looked for only where the plasmon lies under 5 eV.", "At 633 nm, by axis, ε is 6.4 + 24i along a, 6.5 + 24i along b and −5.6 + 25i along c. Depending on the polarisation, it reflects 54% along a, 53% along b and 61% along c, a contrast of 8 points.", "The absorption of a small sphere of it in water has no strong, clear peak between 0.5 and 5 eV, but rises to 49 μm² per μm³ by 5 eV. The sphere's plasmon needs ε₁ near −3.5 and a small ε₂.", "From 1.45 eV to 2.90 eV, ε₁ is negative for one polarisation and positive for another, and that is the widest of several such stretches. But to count as hyperbolic it has to be larger in size than ε₂ in both, and no such range is 0.05 eV wide. Within that stretch it comes nearest at 1.84 eV, where ε is 5.2 + 24i along a, 7.1 + 27i along b and −7.2 + 28i along c."]}, "run_times": {"this_property": ["r²SCAN single point with independent-particle optics (12 atoms, 280 k-points, 140-point k-mesh for the optics, 197 bands, k·p interpolation between the k-points): 2.7 min on 4 vCPUs (Intel Xeon)."]}}